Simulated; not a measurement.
{"formula": "Fe2As", "space_group": "Cm", "property": "the elastic constants, and the bulk, shear and Young's moduli", "method": {"name": "small strains, starting from the crystal as relaxed in PBE+U (U = 3.5 eV on Fe)", "program": "our DFT code", "run_in": "PBE+U", "as_run": ["Our DFT code strained the relaxed crystal, in PBE+U."], "in_general": "The cell is strained slightly along each independent direction, its atoms are relaxed, and the elastic constants are read from the stresses, in the ground state's own method and magnetic order. The moduli are Hill's means for a dense polycrystal at 0 K. They say how a perfect crystal gives at first, and nothing of when it yields or breaks. Our DFT code, VASP or ABINIT gives the forces and stresses, and our own scripts fit the constants to them. Outside our DFT code they also relax the atoms, and they correct VASP's stress for its cutoff."}, "notes": ["Our DFT code strained the relaxed crystal, in PBE+U."], "values": {"bulk_modulus_in_GPa": null, "shear_modulus_in_GPa": null, "Young's_modulus_in_GPa": null}, "structure": {"cell": {"a": 5.363, "b": 5.338, "c": 6.511, "beta": 91.04}, "sites": [["Fe", "2a", 0, 0, 0], ["Fe", "2a", 0.4657, 0, 0.3114], ["Fe", "4b", 0.2292, 0.2478, 0.6543], ["As", "2a", 0.4907, 0, 0.9266], ["As", "2a", 0.9662, 0, 0.3824]], "relaxed_in": "PBE+U (U = 3.5 eV on Fe)", "starting_structure": "a measured one from the Crystallography Open Database"}, "notes_on_the_results": {"notes": ["Stiffness: no result. A strained cell's electrons did not reach self-consistency."]}, "run_times": {"this_calculation": ["Our DFT code, PBE+U relaxation in a fixed cell for the elastic constants, 4 runs (6 atoms, 2,890 k-points, spin-polarised): from 6.5 min (3 steps) to 8.7 min (5 steps) on 16 vCPUs (AMD EPYC), summing to 30 min.", "Our DFT code, PBE+U relaxation in a fixed cell for the elastic constants, with its SCF unconverged, 4 runs (6 atoms, 2,890 k-points, spin-polarised): from 16 min to 42 min on 16 vCPUs, summing to 94 min.", "Together these used 33 vCPU-hours."]}}